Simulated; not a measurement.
{"formula": "Mg2Pd9Sb", "space_group": "P4/mmm", "property": "optical response and colour of a metal", "method": {"name": "r²SCAN", "program": "dft", "known_error": "In our tests on 21 metals, its reflectance near 633 nm missed the measured one by 4 percentage points in the median, but by 19 to 28 in copper, TiN and AuAl₂, and in an earlier test by 38 in VN."}, "notes": ["The spectrum is that of independent particles, without local fields or spin–orbit coupling. The free electrons' damping isn't calculated, but taken as 0.1 eV. The transitions between bands are smeared by 0.1 eV, and their lifetimes, which would smooth peaks and dips, are left out.", "A reflectance is a flat surface's at normal incidence, and the colour is that of its mirror reflection in daylight. They and ε are means over polarisations. The film is free-standing and has that mean ε, and the sunlight is AM1.5G. The sphere is far smaller than the wavelength, and a value for a range is a mean over photon energy.", "The lowest plasmon is taken as the first energy at which ε₁ rises through zero with an ε₂ under 2, or under 5 if that zero is sharp."], "structure": {"cell": {"a": 3.973, "c": 11.811}, "sites": [["Mg", "2g", 0, 0, 0.3375], ["Pd", "1c", 0.5, 0.5, 0], ["Pd", "2e", 0, 0.5, 0.5], ["Pd", "2h", 0.5, 0.5, 0.3346], ["Pd", "4i", 0, 0.5, 0.1695], ["Sb", "1a", 0, 0, 0]], "relaxed_in": "r²SCAN", "starting_structure": "a calculated one from the Alexandria database"}, "values": {"unscreened_plasma_energy_of_free_electrons_eV": 4.08, "polarisation_of_plasmon_and_onset": "none, as they are those of the mean ε", "lowest_plasmon_eV": null, "interband_onset_eV": null, "reflectance_percent": {"450 nm": 62, "550 nm": 61, "633 nm": 62, "650 nm": 63}, "permittivity_at_633_nm": {"ε1": -6.9, "ε2": 24}, "interband_ε2": {"0.5 eV": 76, "0.75 eV": 55, "1 eV": 43, "1.25 eV": 35, "1.5 eV": 33, "2 eV": 23, "3 eV": 11, "5 eV": 5.6}, "plasmonic_quality_−ε1/ε2_at_633_nm": 0.29, "colour_CIELAB": {"L*": 83, "a*": 1, "b*": 0, "C*": 1}, "sunlight_absorbed_by_an_opaque_piece_percent": 35, "daylight_through_a_10_nm_film_percent": 20, "width_of_hyperbolic_range_eV": 0.0, "absorption_of_a_small_sphere_in_water_um2_per_um3": {"400 to 700 nm": 15, "700 to 1350 nm": 4.2}, "mean_interband_ε2_from_800_to_2500_nm": 46}, "ground_state": {"method": "r²SCAN", "program": "dft", "energy_above_hull_meV_per_atom": 15, "magnetic_order": "none"}, "notes_on_the_results": {"notes": ["The mean ε₁ first rises through zero at 7.22 eV, but with an ε₂ of 2.8 that is too damped to count as a plasmon. With such a loss a zero counts only if its width is under a fifth of its energy, and this one's width is 3.50 eV. The mean ε has no plasmon up to 24 eV.", "The mean ε₂ of the transitions between bands is already over 1 at 0.3 eV, the lowest energy that is looked at, so no onset is given.", "The absorption of a small sphere of it in water has no strong, clear peak between 0.5 and 5 eV, but rises to 87 μm² per μm³ by 5 eV. The sphere's plasmon needs ε₁ near −3.5 and a small ε₂.", "From 7.16 eV to 7.33 eV, ε₁ is negative for one polarisation and positive for another. But to count as hyperbolic it has to be larger in size than ε₂ in both, and no such range is 0.05 eV wide. Within that stretch it comes nearest at 7.25 eV, where ε is 0.14 + 2.8i across c and −0.14 + 2.7i along c."]}, "run_times": {"this_property": ["r²SCAN single point with independent-particle optics (12 atoms, 324 k-points, 162-point k-mesh for the optics, 202 bands, k·p interpolation between the k-points): 2.9 min on 4 vCPUs (AMD EPYC)."]}}